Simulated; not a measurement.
{"formula": "La2RuAu", "space_group": "Amm2", "property": "Mössbauer parameters", "of": {"nucleus": "99Ru"}, "method": {"name": "r²SCAN", "program": "dft", "known_error": "In our tests its isomer shifts missed 11 measured ones by 0.06 mm/s on average, of a range of 1.9."}, "notes": ["The parameters are for atoms at rest. Velocities are for the γ ray of 89.4 keV. The coupling is eQVzz, for the excited level's tabulated quadrupole moment Q of +231 mb (Stone, IAEA, INDC(NDS)-0833, 2021).", "The isomer shift is against Ru metal, from the density at the nucleus by a straight line that is fitted to the measured shifts of 11 sites. Four of those are complex ions, which we calculated in salts of our own choice. We haven't compared this nucleus's calculated couplings with measured ones.", "Spin–orbit coupling is left out, which can move the gradients at and beside Au. In our tests it moved some heavy elements' by next to nothing, and Bi's in Bi₂Se₃ by over half.", "Where the asymmetry is near 1, the signs and Vzz's axis say little."], "values": {"sites": {"Ru": {"isomer_shift_mm_per_s": -0.37, "quadrupole_coupling_mm_per_s": 0.35, "Vzz_1e21_V_per_m2": 4.48, "asymmetry": 0.89, "Vzz_axis": "along c (towards a neighbouring La)"}}}, "structure": {"cell": {"a": 4.4, "b": 4.203, "c": 11.117}, "sites": [["La", "2a", 0, 0, 0], ["La", "2b", 0.5, 0, 0.2969], ["Ru", "2a", 0, 0, 0.7882], ["Au", "2b", 0.5, 0, 0.5878]], "relaxed_in": "r²SCAN", "starting_structure": "a calculated one from the Open Quantum Materials Database"}, "ground_state": {"method": "r²SCAN", "program": "dft", "energy_above_hull_meV_per_atom": 3, "magnetic_order": "none"}, "notes_on_the_results": {"notes": ["By Löwdin's projections, Ru's d orbitals hold 7.60 electrons, and dxy + dx²−y² − (dxz + dyz)/2 − dz² is +0.18, with z along the axis of Vzz. These counts move charge from anions to cations, so they compare only between sites with like neighbours, and to about 0.03 electron. A positive imbalance makes Vzz more positive, but uneven p orbitals, which aren't counted, often outweigh it."]}, "run_times": {"this_property": ["r²SCAN single point with electric field gradients, 2 runs (4 atoms): 23 s (3,840 k-points) and 50 s (10,164 k-points) on 16 vCPUs (AMD EPYC).", "r²SCAN single point (4 atoms, 2,112 k-points): 69 s on 4 vCPUs (AMD EPYC).", "Together these used 24 vCPU-minutes."]}}